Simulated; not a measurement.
{"formula": "LaAs2", "space_group": "P2_1/c", "property": "refractive index and optical absorption", "method": {"name": "r²SCAN+rVV10 by independent particles, moved to HSE06's gap, without excitons, local fields, phonons or spin–orbit coupling", "program": "dft", "known_error": "In our tests on 54 crystals with direct gaps over 1.2 eV, it missed the refractive index measured below the gap by 3% on average, while Abbe numbers were about a quarter too high, and absorption near the edge was often only half the measured."}, "notes": ["Local fields, which are strong in a molecule or a molecular ion, would lower the index most along its bonds, and can halve the birefringence. r²SCAN+rVV10 misplaces the f levels of La, so the transitions from or to them are unreliable.", "Coordinates of k are in the reciprocal axes of the conventional cell."], "caution": "Some of these results are doubtful; see the notes after them.", "values": {"refractive_index_at_long_wavelengths": 3.91, "electronic_permittivity": 15.3, "refractive_index_at_589_nm": 4.42, "refractive_index_at_589_nm_by_polarisation": {"at 31° from a": 4.11, "at 47° from c": 4.44, "along b": 4.7}, "birefringence_at_long_wavelengths": 0.305, "birefringence_at_589_nm": 0.589, "abbe_number": null, "onset_of_direct_absorption_at_1_per_μm_eV": 1.24, "onset_above_band_gap_eV": 0.84, "onset_of_direct_absorption_at_10_per_μm_eV": 1.52, "direct_absorption_at_589_nm_per_μm": 25, "efficiency_of_an_ideal_solar_cell_0.5_μm_thick_by_direct_absorption_percent": 5.1}, "structure": {"cell": {"a": 4.238, "b": 6.937, "c": 10.686, "beta": 106.6}, "sites": [["La", "4e", 0.0877, 0.1847, 0.3609], ["As", "4e", 0.2838, 0.6228, 0.4506], ["As", "4e", 0.4646, 0.15, 0.6703]], "relaxed_in": "r²SCAN+rVV10", "starting_structure": "a calculated one from the Materials Project"}, "ground_state": {"method": "r²SCAN+rVV10", "program": "dft", "energy_above_hull_meV_per_atom": 0, "magnetic_order": "none"}, "notes_on_the_results": {"notes": ["Every transition is moved up by 0.28 eV, which makes the least direct gap 1.21 eV, as in HSE06. The band gap in HSE06 is 0.40 eV, and without phonons nothing is absorbed between the two.", "The transition across r²SCAN+rVV10's least direct gap, at a point near k = (0.45, 0, −0.81), is weak: its Kane energy 2|p|²/m is 0.56 eV, as a mean over polarisations. The first transition at that point whose mean Kane energy is 1 eV or more lies 1.07 eV higher.", "Some polarisation reaches 1 per μm at 1.21 eV, and at 1.30 eV all of them do, a spread of 0.09 eV.", "Up to 8 eV, the mean ε₂, smoothed, has a peak of 20 at 3.6 eV.", "Light of 589 nm lies above the direct gap, so the index there is the real part of a complex one, which we haven't tested and which can change fast with the wavelength. The mean index rises by 0.0312 from 656 to 486 nm, for an Abbe number of 109.6, which doesn't count, since the crystal absorbs at or near those wavelengths.", "Sunlight (AM1.5G) offers 66.9 mA/cm² above the band gap of 0.40 eV, of which a film 500 nm thick on a mirror, with no reflection at its front, absorbs 38.2. With only the radiative loss of a perfect absorber with that gap, a film's efficiency would be 5.1%. That counts only direct absorption. With so indirect a gap a real film also absorbs with a phonon's help, as silicon does, and could be far more efficient.", "The onsets share the error of HSE06's gap. In our tests on 27 semiconductors to which it gave under 1 eV, HSE06 missed the measured gap by 0.2 eV on average.", "The remaining notes are on the crystal's structure and ground state.", "In r²SCAN+rVV10, a gap as narrow as this crystal's is often half the real one, or less."]}, "run_times": {"this_property": ["HSE06 single point with band energies (12 atoms, 48 k-points, bands at 7 k-points): 4.8 min on 16 vCPUs (AMD EPYC).", "r²SCAN+rVV10 single point with independent-particle optics, 2 runs (12 atoms, 112 k-points): 12 s (1 k-point for the optics, 67 empty bands) and 7.7 min (104 empty bands) on 16 vCPUs (AMD EPYC).", "Together these used 3.4 vCPU-hours."]}}